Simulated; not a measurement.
{"material": "amorphous Ti₄₉Ta₂₃Ge₂₀Nb₈ oxide", "nominal_atomic_percent": {"Ge": 6.34, "Nb": 2.54, "O": 68.3, "Ta": 7.29, "Ti": 15.53}, "how_its_cells_were_made": "The learned potential PET-MAD-S 1.6 cooled 6 melts of about 101 atoms (starting temperature 3000 to 3300 K) at 66 to 73 K/ps, with its pressure corrected to DFT's, to 45% of their starting temperature, and then to 300 K in a few ps. VASP, in r²SCAN+rVV10 without spin, then relaxed each glass's atoms and volume at 0 K. Springs kept the hot anions from pairing. So fast a quench leaves more disorder than a real glass has, and the composition may really crystallise or unmix.", "cells": 6, "density": {"method": "The volume that VASP's r²SCAN+rVV10 gave after the learned potential's quench.", "known_error": "It was 4% from the measured density (root mean square) in 45 oxide glasses and dense films.", "g_per_cm3": 4.9}, "thermal_conductivity": {"method": "Calculated by the harmonic theory of Allen and Feldman, in r²SCAN+rVV10 without spin, by our plane-wave PAW DFT code. That relaxed each cell's atoms again at its volume, to 0.003 eV/Å, and found its force constants by perturbation theory, at 500 eV and Γ. They were interpolated to 4×4×4 wavevectors, with the long-ranged forces of the Born charges. A mode's diffusivity sums its couplings to the others by the heat flux, and we gave that sum's delta function a Gaussian's standard deviation of 1.1 to 1.2 meV, which is four spacings of the lower half of the modes. The modes have Bose–Einstein statistics, and the structure is frozen at every temperature. Anharmonicity, the long free paths of sound waves, any electrons' heat and a film's interfaces are left out.", "known_error": "It usually reads low, and it failed its check on films. For about 55 bulk oxide glasses at room temperature, it gave a median 0.8 of the measured value, and 0.65 to 1.1 for eight in ten. About a quarter of those were measured as diffusivities, which we multiplied by our own heat capacities. For 19 oxide and nitride films the median was 0.8 too, but that range was 0.5 to 1.6, and it predicted the changes between one laboratory's films no better than assuming none. In–Zn and In–Ga–Zn oxides read 0.45 to 0.75, and no oxide of Hf or Zr could be checked. Other temperatures are nearly unchecked, and the cold values can be much lower still, as Si₃N₄'s was at 100 K.", "numerical_tests": "In tests on three to fourteen oxide cells each, other k-points, a higher cutoff or HSE06 moved the value at 300 K by under 2%. Twice the atoms moved Al₂O₃'s by 2%, and SiO₂'s by −1 ± 8%. VASP's force constants, with our own sum, agreed within 3% in two cells.", "cautions": ["Some of these results are doubtful; see the notes after them."], "at_300_k_w_per_m_k": 0.834, "its_standard_error_over_the_cells": 0.03, "by_cell_at_300_k_w_per_m_k": {"1": 0.773, "2": 0.884, "3": 0.788, "4": 0.773, "5": 0.852, "6": 0.931}, "thermal_diffusivity_at_300_k_mm2_per_s": 0.362, "by_temperature_w_per_m_k": {"100 K": 0.411, "150 K": 0.572, "200 K": 0.687, "250 K": 0.771, "300 K": 0.834, "400 K": 0.916, "500 K": 0.964, "600 K": 0.994}, "notes_on_the_results": {"cautions": ["In cell 4, some interpolated modes away from Γ are imaginary, and are left out."]}}, "minimum_thermal_conductivity": {"method": "Cahill and Pohl's formula, for comparison, with the speeds of sound from Voigt's averages of VASP's r²SCAN+rVV10 elastic constants. For those a learned potential proposed how the ions follow a strain.", "known_error": "For about 75 oxides and nitrides, the value at 300 K was a median 1.0 times the measured one, and 0.7 to 1.6 for eight in ten. Such cells' Young's moduli average about a fifth under the measured ones, so the speeds are probably a tenth low.", "longitudinal_and_transverse_speeds_km_per_s": [4.9, 2.71], "at_300_k_w_per_m_k": 0.93, "at_high_temperature_w_per_m_k": 1.0}, "thermodynamics": {"method": "Our harmonic sums over the same r²SCAN+rVV10 modes of our DFT code, at constant volume.", "known_error": "They weren't checked against measurements. They leave out anharmonicity, expansion, the glass transition and the configurational entropy.", "heat_capacity_j_per_g_k": {"100 K": 0.189, "150 K": 0.288, "200 K": 0.366, "250 K": 0.425, "300 K": 0.47, "400 K": 0.53, "500 K": 0.565, "600 K": 0.587}, "vibrational_entropy_at_300_k_j_per_k_and_mole_of_atoms": 18.7, "zero_point_energy_mev_per_atom": 74.6}, "vibrations": {"method": "Our sums over the same harmonic r²SCAN+rVV10 modes and Allen–Feldman diffusivities of our DFT code, with the cells pooled. A participation ratio is 1 where all atoms share a mode's energy equally.", "known_error": "They weren't checked against measurements. In four cells of various glasses, VASP's wavenumbers agreed within about 5 cm⁻¹ (root mean square). So small a cell describes the lowest band poorly, and overstates a localised mode's participation ratio.", "columns": ["per cent of the modes", "their mean diffusivity in mm²/s", "per cent of the conductivity at 300 K", "their mean participation ratio at Γ", "per cent of the infrared intensity at Γ, by the Born charges of every cell"], "by_wavenumber_per_cm": {"0 to 100": [8.2, 0.602, 18.5, 0.27, 0.6], "100 to 200": [16.8, 0.418, 25.6, 0.41, 3.8], "200 to 300": [17.6, 0.377, 22.4, 0.45, 11.8], "300 to 400": [14.0, 0.306, 13.1, 0.41, 13.0], "400 to 500": [12.1, 0.234, 7.5, 0.32, 14.1], "500 to 600": [9.5, 0.233, 4.9, 0.26, 17.2], "600 to 700": [7.0, 0.245, 3.1, 0.22, 18.5], "700 to 800": [5.2, 0.275, 2.0, 0.2, 11.9], "800 to 900": [5.0, 0.345, 1.9, 0.23, 5.8], "900 to 1000": [4.3, 0.26, 1.0, 0.14, 3.1], "1000 to 1100": [0.4, 0.049, 0.0, 0.07, 0.2]}}, "dielectric_response": {"method": "Perturbation theory in r²SCAN+rVV10 by our DFT code, on a shifted 2×2×2 mesh, with the ions' part from the harmonic modes at Γ. One soft mode can dominate that part in a cell, so these are medians over every cell.", "known_error": "These weren't themselves checked against measurements. In 356 oxide cells both constants were a median 2% above those of a method in VASP, whose static constant erred by about 25% against measured oxides. That one was 1.6 to 1.8 times too high for five of nine films with much La or Zr, and only 0.4 to 0.6 of the four highest measured constants, those of Nb₂O₅, SrTa₂O₆, LaLuO₃ and a bismuth borate.", "electronic_dielectric_constant": 4.41, "static_dielectric_constant": 18.5, "mean_born_charges_e": {"Ge": 4.09, "Nb": 6.07, "O": -2.43, "Ta": 6.37, "Ti": 5.09}}, "run_times": ["r²SCAN+rVV10 relaxation, perturbation theory with a field and Allen–Feldman sums in our DFT code, 6 runs (98 to 104 atoms): 534 to 698 s each on 16 vCPUs (AMD EPYC)."]}